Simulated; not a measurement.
{"series": "Permittivity and gap: perovskite BaTiO₃ with 4 Ca for Ba and 4 M for Ti in 8 formula units, with its cations in a quasi-random order, stress-free", "what_changes": "M", "about": "These values are gathered from the members' own records, and the series may have further members that aren't given here. A pair of members is compared in the methods that have both. The methods disagree on it if two put it in opposite orders, each by more than any stated margin, and it's otherwise too close to tell if one is within that margin. Signs are counted likewise. A percentage is null where the mean size is within the margin. Agreement between methods doesn't show that they're right.", "quantities": [{"quantity": "1000 over the mean static permittivity", "methods_and_checks": ["DFT in VASP at 0 K, in small ordered cells, from structures that the learned potential PET-MAD proposed. Each functional has its own relaxations. A ferroelectric cell's permittivity is that of one frozen domain. So a dopant or strain that makes it more polar can lower it here, and yet raise it at room temperature, by bringing the Curie point nearer. No such permittivity has a check against measurements. Of the checks against measurements that bear on such cells, r²SCAN+rVV10 passed 2 and missed 3, as the members' records say. It missed the check of changes with doping and alloying. A doped cell is one arrangement in one shape of cell, either of which can decide the sign of a change."], "members": [{"member": "Hf", "note": "As the cell repeats, its added Ca and Hf atoms form an endless network of sites under 4 Å apart. Its own record lists a doubt."}, {"member": "Zr", "note": "As the cell repeats, its added Ca and Zr atoms form an endless network of sites under 4 Å apart. Its own record lists a doubt."}]}, {"quantity": "the permittivity between fields of ±1 MV/cm along the most polarisable axis", "methods_and_checks": ["DFT in VASP at 0 K, in small ordered cells, from structures that the learned potential PET-MAD proposed. Each functional has its own relaxations. Of the checks against measurements that bear on such cells, r²SCAN+rVV10 passed none and missed 1, as the members' records say. A doped cell is one arrangement in one shape of cell, either of which can decide the sign of a change."], "members": [{"member": "Hf", "note": "As the cell repeats, its added Ca and Hf atoms form an endless network of sites under 4 Å apart. The field switches it in r²SCAN+rVV10 and PBEsol. Its own record lists a doubt."}, {"member": "Zr", "note": "As the cell repeats, its added Ca and Zr atoms form an endless network of sites under 4 Å apart. The field switches it in r²SCAN+rVV10 and PBEsol. Its own record lists a doubt."}]}, {"quantity": "the gap, in eV", "methods_and_checks": ["DFT in VASP at 0 K, in small ordered cells, from structures that the learned potential PET-MAD proposed. Each functional has its own relaxations, but for the hybrids and any G₀W₀, which are on the r²SCAN+rVV10 structures. Of the checks against measurements that bear on such cells, HSE06 passed 1 and missed none, as the members' records say. A doped cell is one arrangement in one shape of cell, either of which can decide the sign of a change."], "members": [{"member": "Hf", "note": "As the cell repeats, its added Ca and Hf atoms form an endless network of sites under 4 Å apart. Its own record lists a doubt.", "r²SCAN+rVV10": 2.98, "PBEsol": 2.6, "LDA": 2.54, "HSE06": 4.14, "dielectric-dependent hybrid": 4.38}, {"member": "Zr", "note": "As the cell repeats, its added Ca and Zr atoms form an endless network of sites under 4 Å apart. Its own record lists a doubt.", "r²SCAN+rVV10": 2.99, "PBEsol": 2.6, "LDA": 2.54, "HSE06": 4.14, "dielectric-dependent hybrid": 4.35}], "agreement": {"margin": 0.02, "all methods": {"on_each_member's_sign": {"agree": 2, "disagree": 0}, "on_each_pair's_order": {"agree": 0, "disagree": 0, "too_close_to_tell": 1}}, "PBEsol against r²SCAN+rVV10": {"on_each_member's_sign": {"agree": 2, "disagree": 0}, "on_each_pair's_order": {"agree": 0, "disagree": 0, "too_close_to_tell": 1}, "mean_difference": -0.385, "mean_absolute_difference_as_percent_of_the_mean_size": 12.9, "mean_absolute_difference_in_changes_between_members_as_percent_of_their_mean_size": null}, "LDA against r²SCAN+rVV10": {"on_each_member's_sign": {"agree": 2, "disagree": 0}, "on_each_pair's_order": {"agree": 0, "disagree": 0, "too_close_to_tell": 1}, "mean_difference": -0.445, "mean_absolute_difference_as_percent_of_the_mean_size": 14.9, "mean_absolute_difference_in_changes_between_members_as_percent_of_their_mean_size": null}, "HSE06 against r²SCAN+rVV10": {"on_each_member's_sign": {"agree": 2, "disagree": 0}, "on_each_pair's_order": {"agree": 0, "disagree": 0, "too_close_to_tell": 1}, "mean_difference": 1.15, "mean_absolute_difference_as_percent_of_the_mean_size": 38.7, "mean_absolute_difference_in_changes_between_members_as_percent_of_their_mean_size": null}, "dielectric-dependent hybrid against r²SCAN+rVV10": {"on_each_member's_sign": {"agree": 2, "disagree": 0}, "on_each_pair's_order": {"agree": 0, "disagree": 0, "too_close_to_tell": 1}, "mean_difference": 1.38, "mean_absolute_difference_as_percent_of_the_mean_size": 46.2, "mean_absolute_difference_in_changes_between_members_as_percent_of_their_mean_size": null}}}]}